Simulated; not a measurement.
{"formula": "Na2SiO3", "space_group": "Cmc2_1", "property": "relaxed structure and ground state", "method": {"name": "r²SCAN", "program": "VASP 6.6.1", "in_general": "The crystal is relaxed with density functional theory in VASP, a plane-wave PAW code, using r²SCAN, a meta-GGA functional, with spin. DFT starts from a learned potential's guess (PET-MAD or PET-OMat) where that lies near the starting structure, and from the starting structure too where the guess goes far. A few collinear magnetic orders are tried wherever a moment survives, and the relaxation keeps the starting symmetry unless such an order lowers it. All this is at 0 K, for perfectly ordered crystals, without zero-point energy, spin–orbit coupling, a Hubbard U or long-range dispersion forces. VASP gives the energies, forces and stresses, and our own optimiser moves the atoms and the cell, with the stress corrected for the finite cutoff."}, "structure": {"cell": {"a": 10.502, "b": 6.057, "c": 4.782}, "sites": [["Na", "8b", 0.1655, 0.1615, 0], ["Si", "4a", 0, 0.3418, 0.4605], ["O", "4a", 0, 0.4128, 0.1204], ["O", "8b", 0.13, 0.2115, 0.5178]], "relaxed_in": "r²SCAN", "starting_structure": "a measured one from the Crystallography Open Database", "before_relaxation": {"space_group": "Cmc2_1", "cell": {"a": 10.43, "b": 6.02, "c": 4.81}, "sites": [["Na", "8b", 0.166, 0.161, 0], ["Si", "4a", 0, 0.334, 0.437], ["O", "4a", 0, 0.423, 0.105], ["O", "8b", 0.13, 0.214, 0.5]]}}, "values": {"volume_Å3_per_atom": 12.67, "density_g_per_cm3": 2.67, "formation_energy_eV_per_atom": -2.565, "cohesive_energy_eV_per_atom": 5.11, "band_gap_eV": 4.69, "least_direct_gap_eV": 4.97, "magnetic_order": "none"}, "measured": ["Measured at an unlisted temperature: a = 10.430 Å, b = 6.020 Å and c = 4.810 Å (Grund and Pizy, Acta Crystallographica 5, 837, 1952; COD 2310858). The relaxed volume is 0.7% larger. In the measured cell, the relaxed fractional coordinates put every atom within 0.08 Å of its measured place."], "notes_on_the_results": {"notes": ["Relaxed Na₂SiO₃: space group Cmc2_1, 12 atoms in the primitive cell, 12.67 Å³ per atom, 2.67 g/cm³", "Neighbours: Na has 5 O at 2.28 to 2.52 Å [distorted NaO₅ trigonal bipyramid]. Si has 4 O (2 at 1.60, 1 at 1.67 and 1 at 1.68 Å) [SiO₄ tetrahedron, angles 102 to 117°]. O1 has 2 Si at 1.67 and 1.68 Å (132° apart) and 2 Na at 2.38 Å. O2 has 1 Si at 1.60 Å and 4 Na at 2.28 to 2.52 Å. The shortest Na–Si distance is 3.01 Å, Si–Si 3.06 Å and Na–Na 3.09 Å.", "Formation energy: −2.565 eV per atom, from bcc Na (space group Im-3m), Si (space group Fd-3m) and O₂ molecules.", "Cohesive energy: 5.11 eV per atom, from free atoms. The elements' own are Na 1.08, Si 4.67, O 2.81.", "Magnetism: no moments survive from a start with parallel spins.", "Band gap (r²SCAN): 4.69 eV, indirect, from the zone-boundary point k = (0, 0, 0.5) to Γ. The least direct gap is 4.97 eV, at Γ. Here k is in the reciprocal axes of the conventional cell."]}, "run_times": {"this_calculation": ["VASP, r²SCAN single point, 2 runs (12 atoms): 2.1 min (36 k-points, spin-polarised, light settings) and 2.2 min (120 k-points) on 4 vCPUs (Intel Xeon).", "The learned potential PET-OMat, finite-difference Hessian to precondition DFT's relaxation (12 atoms): 9 s on 4 vCPUs (AMD EPYC).", "VASP, r²SCAN relaxation (12 atoms, 36 k-points, 3 steps): 4.2 min on 4 vCPUs (AMD EPYC).", "VASP, r²SCAN single point with band energies (12 atoms, 72 k-points, bands at 92 k-points): 4.2 min on 4 vCPUs (Intel Xeon).", "Together these used 52 vCPU-minutes."]}}